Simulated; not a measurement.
{"material": "amorphous Be₀.₇Sr₀.₃O₁ on GaN", "family": "amorphous insulators on GaN and silicon carbide", "design": {"channel": "GaN", "host": "Be", "guest": "Sr", "share": 0.3, "nitrogen": 0}, "what": "one periodic stack of amorphous Be₀.₇Sr₀.₃O₁ and GaN(0001), with two interfaces", "formula": "Be49Ga120Sr21H18N120O79", "method": "Quenched from the melt with the learned potential PET-MAD, and partly relaxed in r²SCAN with the channel's inner planes held. The barriers use this stack's line-up, HSE06 edges for the channel, and dielectric-dependent PBE0 edges for the vibrating glass. The channel is two mirrored halves, whose backs are capped with hydrogen and face each other across a gap.", "check_against_measurements": {"summary": "Barriers for holes were compared with 18 photoemission values from three groups, mostly of simple oxides on GaN. A change of insulator within one group's values was 0.63 eV off, against 1.03 eV for predicting no change, but among the metal oxides alone it was hardly better than predicting no change. Barriers for electrons failed the same check (1.6 eV off, no better than no change), and oxynitrides, the interface's own dipole and the other properties are unchecked.", "properties": {"barrier for holes": {"bar": "missed, with an error in a change of 0.63 eV, where 0.5 was allowed and predicting no change gives 1.03", "least_change_taken_as_resolved": "0.65 eV"}}, "failed": {"barrier for electrons": "an error in a change of 1.63 eV, against a bar of 0.50 and 1.60 for predicting no change"}}, "known_limit": "Against 12 measured cases on GaN and SiC, ten of this method's conduction edges were within about 0.8 eV, as often high as low. MgO's was about 3 eV too low, and that of an oxide of Al and Ti 1.5 eV too high. So a change in the barrier for electrons between insulators was no better than predicting none.", "caveats": ["By our own rule, a cell is partly crystallised if its cations' strongest Bragg peak is over half a perfect crystal's. Glassy ones have 0.15 to 0.4 of it, and some lie between.", "The hybrid's gaps of these glasses can miss those of real films by about 2 eV either way. Silica's is 9.9 eV against a measured 8.9 (Afanas'ev and Stesmans, 2000), and MgO's barriers on GaN are 2.3 eV for holes and 0.1 for electrons, against a measured 1.2 and 2.8 (Supardan and colleagues, 2019)."], "quench_ps": 13.8, "partly_crystallised": false, "strongest_bragg_peak_of_the_cations": 0.143, "barriers_ev": {"electrons": 2.392, "holes": 1.029}, "r2scan_gap_at_one_k_point_ev": 1.679, "largest_force_left_ev_angstrom": 0.063, "structure_from_learned_potential": {"lattice_angstrom": [[9.567, 5.524, 0.0], [-9.567, 5.524, 0.0], [0.0, 0.0, 47.452]], "sites_fractional": [["Ga", 0.998, 0.4964, 0.5945], ["Ga", 0.1747, 0.8351, 0.5949], ["Ga", 0.0019, 0.9997, 0.5932], ["Ga", 0.1701, 0.3376, 0.5903], ["Ga", 0.3346, 0.6623, 0.592], ["Ga", 0.3368, 0.1729, 0.5916], ["Ga", 0.5022, 0.499, 0.5887], ["Ga", 0.6677, 0.8272, 0.5902], ["Ga", 0.5009, 0.0007, 0.5817], ["Ga", 0.6648, 0.3362, 0.594], ["Ga", 0.8343, 0.6694, 0.5924], ["Ga", 0.8354, 0.1711, 0.5892], ["N", 0.167, 0.6642, 0.5801], ["N", 0.3335, 0.0023, 0.5775], ["N", 0.1663, 0.1659, 0.5783], ["N", 0.3376, 0.5026, 0.576], ["N", 0.5005, 0.8323, 0.5776], ["N", 0.5025, 0.3333, 0.5765], ["N", 0.6697, 0.6655, 0.5761], ["N", 0.8329, 0.9992, 0.5785], ["N", 0.6662, 0.1708, 0.577], ["N", 0.8339, 0.5005, 0.5796], ["N", 0.0067, 0.8338, 0.5796], ["N", 0.0026, 0.3366, 0.5772], ["Ga", 0.166, 0.6659, 0.538], ["Ga", 0.3301, 0.0001, 0.5359], ["Ga", 0.1662, 0.1664, 0.5371], ["Ga", 0.3338, 0.5001, 0.5359], ["Ga", 0.4998, 0.8303, 0.5356], ["Ga", 0.5007, 0.3331, 0.5363], ["Ga", 0.6674, 0.6658, 0.5358], ["Ga", 0.834, 0.9998, 0.5369], ["Ga", 0.6688, 0.1702, 0.5355], ["Ga", 0.8336, 0.5002, 0.5379], ["Ga", 0.0009, 0.8332, 0.5378], ["Ga", 0.0014, 0.3353, 0.5365], ["N", 0.0, 0.5, 0.5231], ["N", 0.1667, 0.8333, 0.5231], ["N", 0.0, 0.0, 0.5231], ["N", 0.1667, 0.3333, 0.5231], ["N", 0.3333, 0.6667, 0.5231], ["N", 0.3333, 0.1667, 0.5231], ["N", 0.5, 0.5, 0.5231], ["N", 0.6667, 0.8333, 0.5231], ["N", 0.5, 0.0, 0.5231], ["N", 0.6667, 0.3333, 0.5231], ["N", 0.8333, 0.6667, 0.5231], ["N", 0.8333, 0.1667, 0.5231], ["Ga", 0.0, 0.5, 0.4818], ["Ga", 0.1667, 0.8333, 0.4818], ["Ga", 0.0, 0.0, 0.4818], ["Ga", 0.1667, 0.3333, 0.4818], ["Ga", 0.3333, 0.6667, 0.4818], ["Ga", 0.3333, 0.1667, 0.4818], ["Ga", 0.5, 0.5, 0.4818], ["Ga", 0.6667, 0.8333, 0.4818], ["Ga", 0.5, 0.0, 0.4818], ["Ga", 0.6667, 0.3333, 0.4818], ["Ga", 0.8333, 0.6667, 0.4818], ["Ga", 0.8333, 0.1667, 0.4818], ["N", 0.1667, 0.6667, 0.4683], ["N", 0.3333, 1.0, 0.4683], ["N", 0.1667, 0.1667, 0.4683], ["N", 0.3333, 0.5, 0.4683], ["N", 0.5, 0.8333, 0.4683], ["N", 0.5, 0.3333, 0.4683], ["N", 0.6667, 0.6667, 0.4683], ["N", 0.8333, 1.0, 0.4683], ["N", 0.6667, 0.1667, 0.4683], ["N", 0.8333, 0.5, 0.4683], ["N", 0.0, 0.8333, 0.4683], ["N", 1.0, 0.3333, 0.4683], ["Ga", 0.1667, 0.6667, 0.4271], ["Ga", 0.3333, 1.0, 0.4271], ["Ga", 0.1667, 0.1667, 0.4271], ["Ga", 0.3333, 0.5, 0.4271], ["Ga", 0.5, 0.8333, 0.4271], ["Ga", 0.5, 0.3333, 0.4271], ["Ga", 0.6667, 0.6667, 0.4271], ["Ga", 0.8333, 1.0, 0.4271], ["Ga", 0.6667, 0.1667, 0.4271], ["Ga", 0.8333, 0.5, 0.4271], ["Ga", 0.0, 0.8333, 0.4271], ["Ga", 1.0, 0.3333, 0.4271], ["N", 0.0, 0.5, 0.4136], ["N", 0.1667, 0.8333, 0.4136], ["N", 0.0, 0.0, 0.4136], ["N", 0.1667, 0.3333, 0.4136], ["N", 0.3333, 0.6667, 0.4136], ["N", 0.3333, 0.1667, 0.4136], ["N", 0.5, 0.5, 0.4136], ["N", 0.6667, 0.8333, 0.4136], ["N", 0.5, 0.0, 0.4136], ["N", 0.6667, 0.3333, 0.4136], ["N", 0.8333, 0.6667, 0.4136], ["N", 0.8333, 0.1667, 0.4136], ["Ga", 0.0, 0.5, 0.3724], ["Ga", 0.1667, 0.8333, 0.3724], ["Ga", 0.0, 0.0, 0.3724], ["Ga", 0.1667, 0.3333, 0.3724], ["Ga", 0.3333, 0.6667, 0.3724], ["Ga", 0.3333, 0.1667, 0.3724], ["Ga", 0.5, 0.5, 0.3724], ["Ga", 0.6667, 0.8333, 0.3724], ["Ga", 0.5, 0.0, 0.3724], ["Ga", 0.6667, 0.3333, 0.3724], ["Ga", 0.8333, 0.6667, 0.3724], ["Ga", 0.8333, 0.1667, 0.3724], ["N", 0.1667, 0.6667, 0.3589], ["N", 0.3333, 1.0, 0.3589], ["N", 0.1667, 0.1667, 0.3589], ["N", 0.3333, 0.5, 0.3589], ["N", 0.5, 0.8333, 0.3589], ["N", 0.5, 0.3333, 0.3589], ["N", 0.6667, 0.6667, 0.3589], ["N", 0.8333, 1.0, 0.3589], ["N", 0.6667, 0.1667, 0.3589], ["N", 0.8333, 0.5, 0.3589], ["N", 0.0, 0.8333, 0.3589], ["N", 1.0, 0.3333, 0.3589], ["H", 0.3333, 1.0, 0.3374], ["H", 0.1667, 0.1667, 0.3374], ["H", 0.3333, 0.5, 0.3374], ["H", 0.5, 0.8333, 0.3374], ["H", 0.6667, 0.6667, 0.3374], ["H", 0.6667, 0.1667, 0.3374], ["H", 0.8333, 0.5, 0.3374], ["H", 0.0, 0.8333, 0.3374], ["H", 1.0, 0.3333, 0.3374], ["Ga", 0.9985, 0.497, 0.0007], ["Ga", 0.1717, 0.8294, 0.9968], ["Ga", 0.0119, 0.9986, 0.9978], ["Ga", 0.168, 0.3303, 0.9999], ["Ga", 0.3342, 0.6638, 0.0081], ["Ga", 0.3377, 0.168, 0.9996], ["Ga", 0.5049, 0.5002, 0.0011], ["Ga", 0.6699, 0.8313, 0.0022], ["Ga", 0.4995, 0.9961, 0.0007], ["Ga", 0.6697, 0.3327, 0.003], ["Ga", 0.8294, 0.6642, 0.9987], ["Ga", 0.8351, 0.1648, 0.0006], ["N", 0.166, 0.6628, 0.0138], ["N", 0.3332, 0.9972, 0.0127], ["N", 0.1706, 0.1672, 0.0135], ["N", 0.3352, 0.4967, 0.0136], ["N", 0.5012, 0.8314, 0.0152], ["N", 0.5015, 0.3325, 0.0144], ["N", 0.6681, 0.6661, 0.0152], ["N", 0.8413, 0.9996, 0.0122], ["N", 0.6661, 0.1609, 0.0138], ["N", 0.8373, 0.5035, 0.0143], ["N", 0.0031, 0.8266, 0.0117], ["N", 0.0021, 0.332, 0.0144], ["Ga", 0.1643, 0.6667, 0.0554], ["Ga", 0.3326, 0.9994, 0.0541], ["Ga", 0.1668, 0.1661, 0.0544], ["Ga", 0.3334, 0.4973, 0.0557], ["Ga", 0.5018, 0.8349, 0.0562], ["Ga", 0.4996, 0.3326, 0.0551], ["Ga", 0.6675, 0.6663, 0.0554], ["Ga", 0.836, 0.0008, 0.0542], ["Ga", 0.6669, 0.1659, 0.0551], ["Ga", 0.8343, 0.5016, 0.055], ["Ga", 0.0002, 0.8321, 0.0535], ["Ga", 0.0004, 0.3334, 0.0549], ["N", 0.0, 0.5, 0.0682], ["N", 0.1667, 0.8333, 0.0682], ["N", 0.0, 0.0, 0.0682], ["N", 0.1667, 0.3333, 0.0682], ["N", 0.3333, 0.6667, 0.0682], ["N", 0.3333, 0.1667, 0.0682], ["N", 0.5, 0.5, 0.0682], ["N", 0.6667, 0.8333, 0.0682], ["N", 0.5, 0.0, 0.0682], ["N", 0.6667, 0.3333, 0.0682], ["N", 0.8333, 0.6667, 0.0682], ["N", 0.8333, 0.1667, 0.0682], ["Ga", 0.0, 0.5, 0.1095], ["Ga", 0.1667, 0.8333, 0.1095], ["Ga", 0.0, 0.0, 0.1095], ["Ga", 0.1667, 0.3333, 0.1095], ["Ga", 0.3333, 0.6667, 0.1095], ["Ga", 0.3333, 0.1667, 0.1095], ["Ga", 0.5, 0.5, 0.1095], ["Ga", 0.6667, 0.8333, 0.1095], ["Ga", 0.5, 0.0, 0.1095], ["Ga", 0.6667, 0.3333, 0.1095], ["Ga", 0.8333, 0.6667, 0.1095], ["Ga", 0.8333, 0.1667, 0.1095], ["N", 0.1667, 0.6667, 0.123], ["N", 0.3333, 1.0, 0.123], ["N", 0.1667, 0.1667, 0.123], ["N", 0.3333, 0.5, 0.123], ["N", 0.5, 0.8333, 0.123], ["N", 0.5, 0.3333, 0.123], ["N", 0.6667, 0.6667, 0.123], ["N", 0.8333, 1.0, 0.123], ["N", 0.6667, 0.1667, 0.123], ["N", 0.8333, 0.5, 0.123], ["N", 0.0, 0.8333, 0.123], ["N", 1.0, 0.3333, 0.123], ["Ga", 0.1667, 0.6667, 0.1642], ["Ga", 0.3333, 1.0, 0.1642], ["Ga", 0.1667, 0.1667, 0.1642], ["Ga", 0.3333, 0.5, 0.1642], ["Ga", 0.5, 0.8333, 0.1642], ["Ga", 0.5, 0.3333, 0.1642], ["Ga", 0.6667, 0.6667, 0.1642], ["Ga", 0.8333, 1.0, 0.1642], ["Ga", 0.6667, 0.1667, 0.1642], ["Ga", 0.8333, 0.5, 0.1642], ["Ga", 0.0, 0.8333, 0.1642], ["Ga", 1.0, 0.3333, 0.1642], ["N", 0.0, 0.5, 0.1777], ["N", 0.1667, 0.8333, 0.1777], ["N", 0.0, 0.0, 0.1777], ["N", 0.1667, 0.3333, 0.1777], ["N", 0.3333, 0.6667, 0.1777], ["N", 0.3333, 0.1667, 0.1777], ["N", 0.5, 0.5, 0.1777], ["N", 0.6667, 0.8333, 0.1777], ["N", 0.5, 0.0, 0.1777], ["N", 0.6667, 0.3333, 0.1777], ["N", 0.8333, 0.6667, 0.1777], ["N", 0.8333, 0.1667, 0.1777], ["Ga", 0.0, 0.5, 0.2189], ["Ga", 0.1667, 0.8333, 0.2189], ["Ga", 0.0, 0.0, 0.2189], ["Ga", 0.1667, 0.3333, 0.2189], ["Ga", 0.3333, 0.6667, 0.2189], ["Ga", 0.3333, 0.1667, 0.2189], ["Ga", 0.5, 0.5, 0.2189], ["Ga", 0.6667, 0.8333, 0.2189], ["Ga", 0.5, 0.0, 0.2189], ["Ga", 0.6667, 0.3333, 0.2189], ["Ga", 0.8333, 0.6667, 0.2189], ["Ga", 0.8333, 0.1667, 0.2189], ["N", 0.1667, 0.6667, 0.2324], ["N", 0.3333, 1.0, 0.2324], ["N", 0.1667, 0.1667, 0.2324], ["N", 0.3333, 0.5, 0.2324], ["N", 0.5, 0.8333, 0.2324], ["N", 0.5, 0.3333, 0.2324], ["N", 0.6667, 0.6667, 0.2324], ["N", 0.8333, 1.0, 0.2324], ["N", 0.6667, 0.1667, 0.2324], ["N", 0.8333, 0.5, 0.2324], ["N", 0.0, 0.8333, 0.2324], ["N", 1.0, 0.3333, 0.2324], ["H", 0.3333, 1.0, 0.2539], ["H", 0.1667, 0.1667, 0.2539], ["H", 0.3333, 0.5, 0.2539], ["H", 0.5, 0.8333, 0.2539], ["H", 0.6667, 0.6667, 0.2539], ["H", 0.6667, 0.1667, 0.2539], ["H", 0.8333, 0.5, 0.2539], ["H", 0.0, 0.8333, 0.2539], ["H", 1.0, 0.3333, 0.2539], ["O", 0.5419, 0.8921, 0.6624], ["O", 0.903, 0.7841, 0.7592], ["O", 0.8728, 0.2923, 0.6773], ["Be", 0.1963, 0.1956, 0.7697], ["Be", 0.0911, 0.9418, 0.7968], ["O", 0.0494, 0.3956, 0.8246], ["Sr", 0.9393, 0.8216, 0.9237], ["Sr", 0.7967, 0.0138, 0.6553], ["Sr", 0.8159, 0.5351, 0.6663], ["O", 0.4803, 0.6363, 0.7665], ["Be", 0.9807, 0.652, 0.8761], ["O", 0.2009, 0.3734, 0.6275], ["Be", 0.922, 0.2323, 0.7019], ["Sr", 0.6455, 0.5494, 0.8768], ["Be", 0.509, 0.7767, 0.6421], ["O", 0.8098, 0.6912, 0.6305], ["Be", 0.6362, 0.6731, 0.9508], ["O", 0.4281, 0.8763, 0.7575], ["Sr", 0.527, 0.1657, 0.924], ["O", 0.3354, 0.2521, 0.7888], ["O", 0.8867, 0.5896, 0.9043], ["O", 0.1066, 0.8079, 0.8875], ["Sr", 0.0108, 0.9259, 0.8552], ["Sr", 0.3675, 0.0736, 0.7561], ["O", 0.2115, 0.7995, 0.9602], ["Be", 0.5423, 0.9672, 0.7847], ["O", 0.5329, 0.8247, 0.8009], ["O", 0.8202, 0.1932, 0.6264], ["Be", 0.3892, 0.3333, 0.7263], ["O", 0.8023, 0.3257, 0.9191], ["O", 0.3814, 0.7346, 0.9285], ["O", 0.8642, 0.6933, 0.7088], ["O", 0.9893, 0.9919, 0.6317], ["O", 0.8082, 0.196, 0.7248], ["O", 0.888, 0.6034, 0.7994], ["Be", 0.6789, 0.8529, 0.8998], ["O", 0.3369, 0.4707, 0.6713], ["Be", 0.1016, 0.1244, 0.7177], ["Sr", 0.1176, 0.6682, 0.819], ["Sr", 0.8782, 0.999, 0.7676], ["O", 0.0571, 0.9685, 0.7168], ["O", 0.2334, 0.2341, 0.7353], ["O", 0.7237, 0.1844, 0.8546], ["O", 0.5234, 0.5113, 0.9626], ["O", 0.7097, 0.4106, 0.8354], ["O", 0.1667, 0.8186, 0.7429], ["Be", 0.4136, 0.2486, 0.8653], ["O", 0.4746, 0.0404, 0.8052], ["Be", 0.478, 0.6973, 0.9107], ["O", 0.8466, 0.8597, 0.6771], ["O", 0.1814, 0.2568, 0.8334], ["Sr", 0.5876, 0.4327, 0.791], ["Be", 0.4739, 0.4862, 0.685], ["Be", 0.4149, 0.7333, 0.7763], ["O", 0.8528, 0.206, 0.9622], ["Be", 0.9247, 0.8423, 0.6483], ["O", 0.15, 0.34, 0.9611], ["Sr", 0.5475, 0.9051, 0.7117], ["O", 0.673, 0.541, 0.7469], ["Be", 0.0683, 0.4347, 0.8569], ["Be", 0.3477, 0.0409, 0.8185], ["O", 0.6924, 0.3554, 0.9651], ["Be", 0.3545, 0.8298, 0.9501], ["O", 0.2459, 0.657, 0.778], ["Be", 0.7738, 0.4465, 0.9133], ["Be", 0.2441, 0.931, 0.8982], ["O", 0.1283, 0.0225, 0.7688], ["O", 0.6412, 0.7857, 0.6283], ["O", 0.2272, 0.0439, 0.9152], ["Be", 0.7324, 0.7298, 0.6939], ["Sr", 0.1851, 0.568, 0.6667], ["Be", 0.1845, 0.7514, 0.7128], ["Be", 0.473, 0.8732, 0.9036], ["Sr", 0.1111, 0.5932, 0.917], ["Sr", 0.2292, 0.4652, 0.7438], ["O", 0.6893, 0.6808, 0.8023], ["Sr", 0.4695, 0.0599, 0.6513], ["O", 0.1391, 0.5963, 0.7175], ["Be", 0.7329, 0.1974, 0.7522], ["O", 0.479, 0.329, 0.6765], ["Be", 0.219, 0.324, 0.8637], ["Be", 0.6609, 0.2826, 0.8567], ["Sr", 0.1927, 0.2064, 0.6595], ["O", 0.4973, 0.9543, 0.9623], ["O", 0.5749, 0.1406, 0.6959], ["Be", 0.5002, 0.338, 0.6418], ["Be", 0.1061, 0.3045, 0.8115], ["O", 0.5037, 0.493, 0.6282], ["Sr", 0.8588, 0.1684, 0.8941], ["Be", 0.0594, 0.8942, 0.7455], ["O", 0.624, 0.6135, 0.6739], ["O", 0.548, 0.2651, 0.8769], ["Be", 0.7852, 0.6996, 0.7361], ["O", 0.9857, 0.4616, 0.9617], ["Be", 0.0081, 0.3304, 0.9604], ["Sr", 0.9286, 0.5675, 0.7451], ["Be", 0.5525, 0.2765, 0.6989], ["Be", 0.1751, 0.8358, 0.6608], ["Be", 0.5831, 0.7164, 0.792], ["Sr", 0.8058, 0.2846, 0.8081], ["O", 0.3698, 0.6517, 0.6302], ["O", 0.3499, 0.1555, 0.8388], ["O", 0.0549, 0.5597, 0.8663], ["O", 0.0886, 0.249, 0.7808], ["Be", 0.9648, 0.8435, 0.6941], ["O", 0.8879, 0.6713, 0.8529], ["Be", 0.3544, 0.4922, 0.6387], ["Be", 0.8518, 0.7383, 0.7931], ["O", 0.6498, 0.8174, 0.9638], ["Be", 0.2636, 0.7766, 0.759], ["O", 0.4416, 0.4874, 0.7199], ["O", 0.945, 0.8936, 0.8081], ["O", 0.1979, 0.9199, 0.8135], ["O", 0.5135, 0.7791, 0.8826], ["Be", 0.818, 0.3351, 0.9517], ["O", 0.7776, 0.6485, 0.9605], ["O", 0.0328, 0.8155, 0.6661], ["O", 0.6085, 0.6882, 0.9179], ["O", 0.677, 0.7541, 0.7248], ["O", 0.9761, 0.4755, 0.6337], ["O", 0.1129, 0.3558, 0.8788], ["O", 0.2604, 0.8284, 0.6864], ["O", 0.0285, 0.1869, 0.7005], ["Be", 0.6468, 0.6476, 0.6408], ["O", 0.0613, 0.9896, 0.9614], ["O", 0.7273, 0.3885, 0.7077], ["O", 0.3586, 0.3464, 0.8764], ["O", 0.6355, 0.9602, 0.9174], ["O", 0.3631, 0.1947, 0.6296], ["O", 0.3917, 0.9447, 0.8956], ["Be", 0.206, 0.0558, 0.9466], ["O", 0.716, 0.3241, 0.7617], ["O", 0.492, 0.2812, 0.7305], ["Be", 0.2873, 0.2235, 0.8193], ["Be", 0.889, 0.3221, 0.6445], ["O", 0.6399, 0.335, 0.6324], ["O", 0.6976, 0.0776, 0.7738], ["Be", 0.7382, 0.254, 0.7003], ["Sr", 0.5399, 0.9492, 0.8462], ["O", 0.6285, 0.4334, 0.921], ["Be", 0.605, 0.9137, 0.9483], ["Be", 0.6585, 0.4793, 0.9521], ["Sr", 0.3402, 0.3483, 0.9289], ["O", 0.3422, 0.1712, 0.9612], ["Be", 0.6533, 0.3899, 0.7364], ["Be", 0.5603, 0.6044, 0.7389], ["O", 0.8297, 0.919, 0.8892], ["Be", 0.8275, 0.5642, 0.8294], ["O", 0.2381, 0.8556, 0.6312]]}, "structure_after_r2scan": {"lattice_angstrom": [[9.567, 5.524, 0.0], [-9.567, 5.524, 0.0], [0.0, 0.0, 47.452]], "sites_fractional": [["Ga", 0.9937, 0.4967, 0.5943], ["Ga", 0.1691, 0.8344, 0.5945], ["Ga", 0.9974, 0.0003, 0.5934], ["Ga", 0.1666, 0.3382, 0.5899], ["Ga", 0.3312, 0.6633, 0.5913], ["Ga", 0.3326, 0.1733, 0.5914], ["Ga", 0.4984, 0.4995, 0.5887], ["Ga", 0.6646, 0.8287, 0.5902], ["Ga", 0.4988, 0.002, 0.5821], ["Ga", 0.6608, 0.3369, 0.5941], ["Ga", 0.8298, 0.6701, 0.5927], ["Ga", 0.8332, 0.172, 0.5892], ["N", 0.1634, 0.6647, 0.5798], ["N", 0.3304, 0.0023, 0.5778], ["N", 0.1623, 0.1661, 0.5781], ["N", 0.3348, 0.5033, 0.5757], ["N", 0.4978, 0.8333, 0.5773], ["N", 0.4989, 0.3339, 0.5764], ["N", 0.666, 0.6664, 0.5762], ["N", 0.8297, 1.0, 0.5782], ["N", 0.6639, 0.1722, 0.5771], ["N", 0.8302, 0.5016, 0.5796], ["N", 0.002, 0.8342, 0.5795], ["N", 0.9996, 0.3379, 0.5769], ["Ga", 0.1652, 0.6657, 0.538], ["Ga", 0.3297, 0.0002, 0.5361], ["Ga", 0.1656, 0.1664, 0.5372], ["Ga", 0.3336, 0.5001, 0.5358], ["Ga", 0.4997, 0.8307, 0.5357], ["Ga", 0.5005, 0.3333, 0.5364], ["Ga", 0.6671, 0.666, 0.5361], ["Ga", 0.8337, 0.9999, 0.537], ["Ga", 0.6685, 0.1704, 0.5358], ["Ga", 0.8331, 0.5005, 0.538], ["Ga", 0.0001, 0.8332, 0.538], ["Ga", 0.0011, 0.3355, 0.5365], ["N", 0.0, 0.5, 0.5231], ["N", 0.1667, 0.8333, 0.5231], ["N", 0.0, 0.0, 0.5231], ["N", 0.1667, 0.3333, 0.5231], ["N", 0.3333, 0.6667, 0.5231], ["N", 0.3333, 0.1667, 0.5231], ["N", 0.5, 0.5, 0.5231], ["N", 0.6667, 0.8333, 0.5231], ["N", 0.5, 0.0, 0.5231], ["N", 0.6667, 0.3333, 0.5231], ["N", 0.8333, 0.6667, 0.5231], ["N", 0.8333, 0.1667, 0.5231], ["Ga", 0.0, 0.5, 0.4818], ["Ga", 0.1667, 0.8333, 0.4818], ["Ga", 0.0, 0.0, 0.4818], ["Ga", 0.1667, 0.3333, 0.4818], ["Ga", 0.3333, 0.6667, 0.4818], ["Ga", 0.3333, 0.1667, 0.4818], ["Ga", 0.5, 0.5, 0.4818], ["Ga", 0.6667, 0.8333, 0.4818], ["Ga", 0.5, 0.0, 0.4818], ["Ga", 0.6667, 0.3333, 0.4818], ["Ga", 0.8333, 0.6667, 0.4818], ["Ga", 0.8333, 0.1667, 0.4818], ["N", 0.1667, 0.6667, 0.4683], ["N", 0.3333, 1.0, 0.4683], ["N", 0.1667, 0.1667, 0.4683], ["N", 0.3333, 0.5, 0.4683], ["N", 0.5, 0.8333, 0.4683], ["N", 0.5, 0.3333, 0.4683], ["N", 0.6667, 0.6667, 0.4683], ["N", 0.8333, 1.0, 0.4683], ["N", 0.6667, 0.1667, 0.4683], ["N", 0.8333, 0.5, 0.4683], ["N", 0.0, 0.8333, 0.4683], ["N", 1.0, 0.3333, 0.4683], ["Ga", 0.1667, 0.6667, 0.4271], ["Ga", 0.3333, 1.0, 0.4271], ["Ga", 0.1667, 0.1667, 0.4271], ["Ga", 0.3333, 0.5, 0.4271], ["Ga", 0.5, 0.8333, 0.4271], ["Ga", 0.5, 0.3333, 0.4271], ["Ga", 0.6667, 0.6667, 0.4271], ["Ga", 0.8333, 1.0, 0.4271], ["Ga", 0.6667, 0.1667, 0.4271], ["Ga", 0.8333, 0.5, 0.4271], ["Ga", 0.0, 0.8333, 0.4271], ["Ga", 1.0, 0.3333, 0.4271], ["N", 0.0, 0.5, 0.4136], ["N", 0.1667, 0.8333, 0.4136], ["N", 0.0, 0.0, 0.4136], ["N", 0.1667, 0.3333, 0.4136], ["N", 0.3333, 0.6667, 0.4136], ["N", 0.3333, 0.1667, 0.4136], ["N", 0.5, 0.5, 0.4136], ["N", 0.6667, 0.8333, 0.4136], ["N", 0.5, 0.0, 0.4136], ["N", 0.6667, 0.3333, 0.4136], ["N", 0.8333, 0.6667, 0.4136], ["N", 0.8333, 0.1667, 0.4136], ["Ga", 0.0, 0.5, 0.3724], ["Ga", 0.1667, 0.8333, 0.3724], ["Ga", 0.0, 0.0, 0.3724], ["Ga", 0.1667, 0.3333, 0.3724], ["Ga", 0.3333, 0.6667, 0.3724], ["Ga", 0.3333, 0.1667, 0.3724], ["Ga", 0.5, 0.5, 0.3724], ["Ga", 0.6667, 0.8333, 0.3724], ["Ga", 0.5, 0.0, 0.3724], ["Ga", 0.6667, 0.3333, 0.3724], ["Ga", 0.8333, 0.6667, 0.3724], ["Ga", 0.8333, 0.1667, 0.3724], ["N", 0.1667, 0.6667, 0.3589], ["N", 0.3333, 1.0, 0.3589], ["N", 0.1667, 0.1667, 0.3589], ["N", 0.3333, 0.5, 0.3589], ["N", 0.5, 0.8333, 0.3589], ["N", 0.5, 0.3333, 0.3589], ["N", 0.6667, 0.6667, 0.3589], ["N", 0.8333, 1.0, 0.3589], ["N", 0.6667, 0.1667, 0.3589], ["N", 0.8333, 0.5, 0.3589], ["N", 0.0, 0.8333, 0.3589], ["N", 1.0, 0.3333, 0.3589], ["H", 0.3333, 1.0, 0.3374], ["H", 0.1667, 0.1667, 0.3374], ["H", 0.3333, 0.5, 0.3374], ["H", 0.5, 0.8333, 0.3374], ["H", 0.6667, 0.6667, 0.3374], ["H", 0.6667, 0.1667, 0.3374], ["H", 0.8333, 0.5, 0.3374], ["H", 0.0, 0.8333, 0.3374], ["H", 1.0, 0.3333, 0.3374], ["Ga", 0.9982, 0.4979, 0.0003], ["Ga", 0.1713, 0.8299, 0.9966], ["Ga", 0.0122, 0.9994, 0.9973], ["Ga", 0.1673, 0.3305, 0.9997], ["Ga", 0.334, 0.6647, 0.0075], ["Ga", 0.3376, 0.1686, 0.9996], ["Ga", 0.5043, 0.5007, 0.001], ["Ga", 0.6696, 0.8323, 0.0017], ["Ga", 0.4986, 0.9965, 0.0005], ["Ga", 0.6691, 0.3334, 0.0025], ["Ga", 0.8286, 0.6648, 0.9983], ["Ga", 0.8343, 0.1655, 0.0002], ["N", 0.1657, 0.6632, 0.0138], ["N", 0.3329, 0.9975, 0.0128], ["N", 0.1703, 0.1675, 0.0135], ["N", 0.3346, 0.4973, 0.0135], ["N", 0.5014, 0.8322, 0.015], ["N", 0.5018, 0.3335, 0.0145], ["N", 0.6679, 0.6673, 0.015], ["N", 0.8414, 0.0005, 0.012], ["N", 0.6657, 0.1619, 0.0137], ["N", 0.8368, 0.504, 0.0141], ["N", 0.0026, 0.8274, 0.0116], ["N", 0.0014, 0.3326, 0.0143], ["Ga", 0.1642, 0.6666, 0.0552], ["Ga", 0.3326, 0.9995, 0.054], ["Ga", 0.1667, 0.1662, 0.0543], ["Ga", 0.3332, 0.4975, 0.0554], ["Ga", 0.5018, 0.8349, 0.056], ["Ga", 0.4996, 0.3327, 0.055], ["Ga", 0.6676, 0.6666, 0.0552], ["Ga", 0.8361, 0.0009, 0.0539], ["Ga", 0.6667, 0.166, 0.0548], ["Ga", 0.8342, 0.5018, 0.0548], ["Ga", 0.0001, 0.8321, 0.0533], ["Ga", 0.0003, 0.3334, 0.0548], ["N", 0.0, 0.5, 0.0682], ["N", 0.1667, 0.8333, 0.0682], ["N", 0.0, 0.0, 0.0682], ["N", 0.1667, 0.3333, 0.0682], ["N", 0.3333, 0.6667, 0.0682], ["N", 0.3333, 0.1667, 0.0682], ["N", 0.5, 0.5, 0.0682], ["N", 0.6667, 0.8333, 0.0682], ["N", 0.5, 0.0, 0.0682], ["N", 0.6667, 0.3333, 0.0682], ["N", 0.8333, 0.6667, 0.0682], ["N", 0.8333, 0.1667, 0.0682], ["Ga", 0.0, 0.5, 0.1095], ["Ga", 0.1667, 0.8333, 0.1095], ["Ga", 0.0, 0.0, 0.1095], ["Ga", 0.1667, 0.3333, 0.1095], ["Ga", 0.3333, 0.6667, 0.1095], ["Ga", 0.3333, 0.1667, 0.1095], ["Ga", 0.5, 0.5, 0.1095], ["Ga", 0.6667, 0.8333, 0.1095], ["Ga", 0.5, 0.0, 0.1095], ["Ga", 0.6667, 0.3333, 0.1095], ["Ga", 0.8333, 0.6667, 0.1095], ["Ga", 0.8333, 0.1667, 0.1095], ["N", 0.1667, 0.6667, 0.123], ["N", 0.3333, 1.0, 0.123], ["N", 0.1667, 0.1667, 0.123], ["N", 0.3333, 0.5, 0.123], ["N", 0.5, 0.8333, 0.123], ["N", 0.5, 0.3333, 0.123], ["N", 0.6667, 0.6667, 0.123], ["N", 0.8333, 1.0, 0.123], ["N", 0.6667, 0.1667, 0.123], ["N", 0.8333, 0.5, 0.123], ["N", 0.0, 0.8333, 0.123], ["N", 1.0, 0.3333, 0.123], ["Ga", 0.1667, 0.6667, 0.1642], ["Ga", 0.3333, 1.0, 0.1642], ["Ga", 0.1667, 0.1667, 0.1642], ["Ga", 0.3333, 0.5, 0.1642], ["Ga", 0.5, 0.8333, 0.1642], ["Ga", 0.5, 0.3333, 0.1642], ["Ga", 0.6667, 0.6667, 0.1642], ["Ga", 0.8333, 1.0, 0.1642], ["Ga", 0.6667, 0.1667, 0.1642], ["Ga", 0.8333, 0.5, 0.1642], ["Ga", 0.0, 0.8333, 0.1642], ["Ga", 1.0, 0.3333, 0.1642], ["N", 0.0, 0.5, 0.1777], ["N", 0.1667, 0.8333, 0.1777], ["N", 0.0, 0.0, 0.1777], ["N", 0.1667, 0.3333, 0.1777], ["N", 0.3333, 0.6667, 0.1777], ["N", 0.3333, 0.1667, 0.1777], ["N", 0.5, 0.5, 0.1777], ["N", 0.6667, 0.8333, 0.1777], ["N", 0.5, 0.0, 0.1777], ["N", 0.6667, 0.3333, 0.1777], ["N", 0.8333, 0.6667, 0.1777], ["N", 0.8333, 0.1667, 0.1777], ["Ga", 0.0, 0.5, 0.2189], ["Ga", 0.1667, 0.8333, 0.2189], ["Ga", 0.0, 0.0, 0.2189], ["Ga", 0.1667, 0.3333, 0.2189], ["Ga", 0.3333, 0.6667, 0.2189], ["Ga", 0.3333, 0.1667, 0.2189], ["Ga", 0.5, 0.5, 0.2189], ["Ga", 0.6667, 0.8333, 0.2189], ["Ga", 0.5, 0.0, 0.2189], ["Ga", 0.6667, 0.3333, 0.2189], ["Ga", 0.8333, 0.6667, 0.2189], ["Ga", 0.8333, 0.1667, 0.2189], ["N", 0.1667, 0.6667, 0.2324], ["N", 0.3333, 1.0, 0.2324], ["N", 0.1667, 0.1667, 0.2324], ["N", 0.3333, 0.5, 0.2324], ["N", 0.5, 0.8333, 0.2324], ["N", 0.5, 0.3333, 0.2324], ["N", 0.6667, 0.6667, 0.2324], ["N", 0.8333, 1.0, 0.2324], ["N", 0.6667, 0.1667, 0.2324], ["N", 0.8333, 0.5, 0.2324], ["N", 0.0, 0.8333, 0.2324], ["N", 1.0, 0.3333, 0.2324], ["H", 0.3333, 1.0, 0.2539], ["H", 0.1667, 0.1667, 0.2539], ["H", 0.3333, 0.5, 0.2539], ["H", 0.5, 0.8333, 0.2539], ["H", 0.6667, 0.6667, 0.2539], ["H", 0.6667, 0.1667, 0.2539], ["H", 0.8333, 0.5, 0.2539], ["H", 0.0, 0.8333, 0.2539], ["H", 1.0, 0.3333, 0.2539], ["O", 0.5303, 0.8965, 0.662], ["O", 0.8837, 0.7898, 0.7593], ["O", 0.8501, 0.2949, 0.6771], ["Be", 0.1744, 0.1999, 0.7702], ["Be", 0.0674, 0.9449, 0.7964], ["O", 0.0366, 0.4052, 0.825], ["Sr", 0.9288, 0.8245, 0.9234], ["Sr", 0.7874, 0.0215, 0.657], ["Sr", 0.8054, 0.5376, 0.6673], ["O", 0.4567, 0.6405, 0.7656], ["Be", 0.9745, 0.6611, 0.8761], ["O", 0.1951, 0.3766, 0.6268], ["Be", 0.905, 0.2407, 0.7019], ["Sr", 0.6373, 0.5493, 0.8767], ["Be", 0.5021, 0.7818, 0.6417], ["O", 0.8005, 0.6925, 0.6305], ["Be", 0.6317, 0.6738, 0.9506], ["O", 0.4056, 0.8799, 0.7571], ["Sr", 0.5234, 0.1663, 0.9232], ["O", 0.3149, 0.2554, 0.7892], ["O", 0.8796, 0.5936, 0.904], ["O", 0.0984, 0.8179, 0.8878], ["Sr", 0.0035, 0.9336, 0.8546], ["Sr", 0.3464, 0.0783, 0.7566], ["O", 0.2106, 0.8001, 0.96], ["Be", 0.5192, 0.9695, 0.7847], ["O", 0.5069, 0.8255, 0.8006], ["O", 0.8211, 0.1975, 0.6262], ["Be", 0.3694, 0.3379, 0.7272], ["O", 0.8007, 0.3302, 0.9187], ["O", 0.3784, 0.7368, 0.9278], ["O", 0.8456, 0.6975, 0.7092], ["O", 0.9799, 0.9934, 0.6317], ["O", 0.7923, 0.203, 0.7252], ["O", 0.8703, 0.6098, 0.7992], ["Be", 0.6747, 0.8601, 0.8987], ["O", 0.3261, 0.4779, 0.6707], ["Be", 0.0821, 0.1313, 0.7177], ["Sr", 0.1045, 0.6754, 0.8189], ["Sr", 0.8539, 0.0, 0.7685], ["O", 0.0383, 0.9752, 0.7164], ["O", 0.2129, 0.2398, 0.7357], ["O", 0.7096, 0.1858, 0.854], ["O", 0.521, 0.5126, 0.9626], ["O", 0.6977, 0.4158, 0.8358], ["O", 0.1456, 0.8239, 0.7419], ["Be", 0.397, 0.2491, 0.8655], ["O", 0.4517, 0.0412, 0.8052], ["Be", 0.4759, 0.6988, 0.9103], ["O", 0.8317, 0.861, 0.6766], ["O", 0.1657, 0.2643, 0.8339], ["Sr", 0.5706, 0.4376, 0.7919], ["Be", 0.4599, 0.4907, 0.685], ["Be", 0.3908, 0.7366, 0.7756], ["O", 0.85, 0.2067, 0.9618], ["Be", 0.9123, 0.8443, 0.6485], ["O", 0.1476, 0.3391, 0.961], ["Sr", 0.5293, 0.9076, 0.7118], ["O", 0.6527, 0.5452, 0.7473], ["Be", 0.0608, 0.4461, 0.8571], ["Be", 0.3258, 0.0423, 0.8188], ["O", 0.6903, 0.3566, 0.9647], ["Be", 0.3533, 0.8301, 0.95], ["O", 0.2206, 0.6593, 0.7767], ["Be", 0.7701, 0.4502, 0.9134], ["Be", 0.24, 0.9371, 0.8979], ["O", 0.1058, 0.0274, 0.7686], ["O", 0.6349, 0.7909, 0.6283], ["O", 0.2348, 0.0568, 0.9149], ["Be", 0.7178, 0.7324, 0.6941], ["Sr", 0.1767, 0.5783, 0.6656], ["Be", 0.1655, 0.757, 0.7121], ["Be", 0.4669, 0.8732, 0.9034], ["Sr", 0.1047, 0.5978, 0.9165], ["Sr", 0.206, 0.4682, 0.7435], ["O", 0.6679, 0.6866, 0.8014], ["Sr", 0.4459, 0.0568, 0.6533], ["O", 0.117, 0.6003, 0.7158], ["Be", 0.7133, 0.2019, 0.7524], ["O", 0.4652, 0.3318, 0.6761], ["Be", 0.2076, 0.3321, 0.8641], ["Be", 0.6475, 0.2848, 0.8564], ["Sr", 0.1846, 0.212, 0.6597], ["O", 0.4959, 0.9559, 0.962], ["O", 0.5565, 0.1436, 0.6969], ["Be", 0.4913, 0.3406, 0.6418], ["Be", 0.0903, 0.3113, 0.812], ["O", 0.4958, 0.4959, 0.628], ["Sr", 0.8523, 0.1728, 0.8925], ["Be", 0.0384, 0.9003, 0.7452], ["O", 0.6104, 0.6165, 0.6739], ["O", 0.5324, 0.2645, 0.8764], ["Be", 0.7653, 0.7038, 0.7365], ["O", 0.9838, 0.4617, 0.9615], ["Be", 0.0062, 0.3306, 0.9601], ["Sr", 0.9114, 0.5741, 0.7458], ["Be", 0.5347, 0.2808, 0.6995], ["Be", 0.1602, 0.8376, 0.661], ["Be", 0.5583, 0.7183, 0.7915], ["Sr", 0.7939, 0.2903, 0.8078], ["O", 0.3638, 0.6562, 0.6295], ["O", 0.3279, 0.1557, 0.8393], ["O", 0.0528, 0.5741, 0.8664], ["O", 0.067, 0.2535, 0.7814], ["Be", 0.9484, 0.8472, 0.6944], ["O", 0.8803, 0.6775, 0.8528], ["Be", 0.3463, 0.4967, 0.6383], ["Be", 0.8309, 0.7435, 0.7932], ["O", 0.65, 0.821, 0.9633], ["Be", 0.2414, 0.7816, 0.7582], ["O", 0.4223, 0.4906, 0.7196], ["O", 0.9231, 0.8988, 0.8083], ["O", 0.1757, 0.9238, 0.8126], ["O", 0.513, 0.7837, 0.8823], ["Be", 0.8161, 0.3367, 0.9514], ["O", 0.775, 0.6489, 0.9603], ["O", 0.0183, 0.8161, 0.6669], ["O", 0.6041, 0.6873, 0.9178], ["O", 0.6582, 0.7581, 0.7246], ["O", 0.967, 0.4785, 0.6334], ["O", 0.1043, 0.3675, 0.8794], ["O", 0.2504, 0.8371, 0.6863], ["O", 0.0119, 0.1952, 0.6998], ["Be", 0.6376, 0.6506, 0.641], ["O", 0.0616, 0.9915, 0.9608], ["O", 0.7076, 0.3922, 0.7083], ["O", 0.3478, 0.3527, 0.8762], ["O", 0.6317, 0.9645, 0.9171], ["O", 0.3538, 0.1976, 0.6293], ["O", 0.3848, 0.9431, 0.8944], ["Be", 0.2077, 0.0596, 0.9464], ["O", 0.6968, 0.3285, 0.7622], ["O", 0.4718, 0.285, 0.7308], ["Be", 0.2689, 0.2278, 0.8199], ["Be", 0.8759, 0.3255, 0.6445], ["O", 0.6319, 0.3377, 0.6322], ["O", 0.6741, 0.0791, 0.7735], ["Be", 0.7191, 0.2579, 0.701], ["Sr", 0.5201, 0.9503, 0.8461], ["O", 0.6232, 0.4333, 0.921], ["Be", 0.6066, 0.9199, 0.9481], ["Be", 0.6549, 0.48, 0.952], ["Sr", 0.3386, 0.3481, 0.9284], ["O", 0.3433, 0.1733, 0.9614], ["Be", 0.6338, 0.3946, 0.737], ["Be", 0.5398, 0.6078, 0.7388], ["O", 0.826, 0.9264, 0.8889], ["Be", 0.8156, 0.5694, 0.8295], ["O", 0.2214, 0.8512, 0.6314]]}, "definitions": "The barrier for holes is the channel's valence edge less the insulator's, and that for electrons is the insulator's conduction edge less the channel's. By our own rule, the glass's valence edge passes over one filled level for every 20 anions, which in oxides usually puts it 0.2 to 0.7 eV under the highest, and with nitrogen can put it further. Its conduction edge passes over up to as many empty levels that are spread over fewer than ten atoms.", "run_times": ["r²SCAN and HSE06 on the channel's crystal (4 atoms): 11 s on 16 vCPUs (Intel Xeon).", "melt, quench and vibrations of the glass with PET-MAD, 6 runs (132 atoms): 1,200 to 2,584 s each on 4 vCPUs (AMD EPYC, Intel Xeon).", "r²SCAN relaxation of the glass in the DFT code, 6 runs (132 atoms): 157 to 358 s each on 16 vCPUs (AMD EPYC, Intel Xeon).", "levels of the glass in the DFT code, once with HSE06 and twice with dielectric-dependent PBE0, 6 runs (132 atoms): 187 to 289 s each on 16 vCPUs (AMD EPYC, Intel Xeon).", "melt and quench of the insulator on the channel with PET-MAD, 10 runs (317 atoms): 749 to 1,668 s each on 16 vCPUs (AMD EPYC, Intel Xeon).", "r²SCAN relaxation of the stack in the DFT code, 10 runs (407 atoms): 476 to 1,625 s each on 16 vCPUs (AMD EPYC, Intel Xeon)."]}